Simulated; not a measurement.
{"material": "amorphous Zn₅₆Ga₂₆Sn₁₈ oxide", "nominal_atomic_percent": {"Ga": 11.26, "O": 56.71, "Sn": 7.79, "Zn": 24.24}, "how_its_cells_were_made": "The learned potential PET-MAD-S 1.6 cooled 6 melts of about 103 atoms (starting temperature 2800 to 3400 K) at 62 to 74 K/ps, with its pressure corrected to DFT's, to 45% of their starting temperature, and then to 300 K in a few ps. VASP, in r²SCAN+rVV10 without spin, then relaxed each glass's atoms and volume at 0 K. Springs kept the hot anions from pairing. So fast a quench leaves more disorder than a real glass has, and the composition may really crystallise or unmix.", "cell": "Number 3 of 6. One cell's values scatter about the glass's.", "atoms_in_the_cell": {"Ga": 10, "O": 55, "Sn": 8, "Zn": 24}, "structure": {"method": "A learned potential's quench, last relaxed in r²SCAN+rVV10 by our DFT code.", "cubic_cell_side_angstrom": 10.607, "positions_angstrom": {"Ga": [[7.54, 6.02, 6.78], [1.09, 10.31, 10.06], [0.85, 4.33, 1.85], [8.8, 3.05, 3.57], [2.53, 7.89, 5.98], [8.4, 6.34, 9.52], [5.97, 0.19, 10.56], [9.75, 3.37, 6.75], [2.1, 6.26, 3.77], [0.21, 8.9, 4.14]], "O": [[7.09, 9.64, 4.73], [7.79, 10.01, 7.32], [6.24, 5.36, 1.03], [8.48, 4.41, 9.93], [9.99, 9.7, 5.52], [3.22, 1.54, 6.82], [0.9, 5.5, 0.36], [5.19, 3.98, 4.04], [3.63, 6.92, 4.84], [7.05, 6.9, 8.38], [10.27, 0.42, 0.77], [0.63, 3.98, 7.78], [2.18, 7.4, 2.09], [4.5, 2.39, 1.66], [9.87, 1.49, 3.38], [3.79, 4.52, 7.36], [2.12, 4.81, 5.15], [2.72, 9.66, 9.29], [1.6, 1.53, 9.5], [9.89, 6.48, 8.52], [7.96, 4.99, 3.38], [1.57, 2.67, 1.48], [5.24, 9.86, 7.08], [6.17, 5.55, 5.69], [6.1, 8.98, 10.18], [6.35, 0.1, 1.83], [5.17, 1.14, 4.66], [1.06, 7.46, 4.89], [0.25, 5.84, 2.93], [9.12, 2.12, 8.04], [0.33, 1.93, 6.14], [1.48, 10.15, 3.59], [8.71, 6.91, 5.72], [4.61, 1.14, 9.72], [6.24, 2.22, 7.14], [3.38, 3.98, 10.34], [9.88, 3.96, 4.92], [8.8, 6.62, 0.72], [7.52, 1.18, 9.97], [7.82, 2.01, 5.01], [2.37, 1.96, 3.89], [2.64, 4.87, 2.52], [2.04, 7.13, 7.64], [7.51, 2.66, 2.07], [10.58, 9.96, 8.57], [0.86, 8.29, 10.42], [5.77, 3.76, 9.25], [8.11, 4.3, 7.17], [9.88, 8.5, 2.66], [2.61, 9.68, 6.18], [2.35, 0.17, 1.1], [4.1, 6.7, 10.19], [9.74, 3.65, 1.85], [5.94, 7.47, 2.57], [4.04, 9.69, 3.51]], "Sn": [[8.11, 4.73, 1.37], [6.5, 0.49, 6.08], [3.06, 1.98, 0.19], [5.94, 9.31, 3.2], [7.48, 2.98, 8.72], [0.86, 0.99, 2.31], [3.23, 0.45, 4.91], [0.14, 7.28, 1.37]], "Zn": [[1.4, 1.84, 7.69], [8.62, 1.33, 1.08], [6.52, 3.52, 5.53], [2.95, 5.73, 0.81], [4.21, 5.15, 5.53], [5.93, 1.85, 2.92], [6.37, 8.83, 8.27], [0.25, 8.1, 8.38], [2.73, 9.19, 2.21], [1.2, 3.18, 4.92], [8.44, 8.74, 5.95], [0.14, 4.88, 9.35], [9.54, 5.87, 4.36], [5.76, 7.31, 0.59], [3.59, 3.33, 3.17], [8.98, 0.28, 8.61], [1.92, 5.22, 7.07], [3.6, 10.47, 7.89], [6.13, 5.77, 3.62], [5.24, 3.81, 0.56], [4.45, 2.69, 7.84], [2.75, 7.83, 9.46], [4.4, 5.22, 8.99], [9.6, 0.87, 5.22]]}}, "density": {"method": "The volume that VASP's r²SCAN+rVV10 gave after the learned potential's quench.", "known_error": "It was 4% from the measured density (root mean square) in 45 oxide glasses and dense films.", "g_per_cm3": 5.7}, "thermal_conductivity": {"method": "Calculated by the harmonic theory of Allen and Feldman, in r²SCAN+rVV10 without spin, by our plane-wave PAW DFT code. That relaxed the cell's atoms again at its volume, to 0.003 eV/Å, and found its force constants by perturbation theory, at 500 eV and Γ. They were interpolated to 4×4×4 wavevectors, with the long-ranged forces of the Born charges. A mode's diffusivity sums its couplings to the others by the heat flux, and we gave that sum's delta function a Gaussian's standard deviation of 1 meV, which is four spacings of the lower half of the modes. The modes have Bose–Einstein statistics, and the structure is frozen at every temperature. Anharmonicity, the long free paths of sound waves, any electrons' heat and a film's interfaces are left out.", "known_error": "It usually reads low, and it failed its check on films. For about 55 bulk oxide glasses at room temperature, it gave a median 0.8 of the measured value, and 0.65 to 1.1 for eight in ten. About a quarter of those were measured as diffusivities, which we multiplied by our own heat capacities. For 19 oxide and nitride films the median was 0.8 too, but that range was 0.5 to 1.6, and it predicted the changes between one laboratory's films no better than assuming none. In–Zn and In–Ga–Zn oxides read 0.45 to 0.75, and no oxide of Hf or Zr could be checked. Other temperatures are nearly unchecked, and the cold values can be much lower still, as Si₃N₄'s was at 100 K.", "at_300_k_w_per_m_k": 0.756, "along_x_y_and_z_at_300_k_w_per_m_k": [0.703, 0.751, 0.815], "by_temperature_w_per_m_k": {"100 K": 0.43, "150 K": 0.565, "200 K": 0.654, "250 K": 0.715, "300 K": 0.756, "400 K": 0.806, "500 K": 0.834, "600 K": 0.85}}, "dielectric_response": {"method": "Perturbation theory in r²SCAN+rVV10 by our DFT code, on a shifted 2×2×2 mesh, with the ions' part from the harmonic modes at Γ. One soft mode can dominate that part in a cell.", "known_error": "These weren't themselves checked against measurements. In 356 oxide cells both constants were a median 2% above those of a method in VASP, whose static constant erred by about 25% against measured oxides. That one was 1.6 to 1.8 times too high for five of nine films with much La or Zr, and only 0.4 to 0.6 of the four highest measured constants, those of Nb₂O₅, SrTa₂O₆, LaLuO₃ and a bismuth borate.", "electronic_dielectric_constant": 4.05, "static_dielectric_constant": 13.2, "mean_born_charges_e": {"Ga": 2.93, "O": -2.03, "Sn": 3.9, "Zn": 2.13}}, "run_times": ["r²SCAN+rVV10 relaxation, perturbation theory with a field and Allen–Feldman sums in our DFT code (97 atoms): 534 s on 16 vCPUs (AMD EPYC)."]}